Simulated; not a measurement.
{"material": "amorphous SiO₂/largely crystalline HfO₂ with an oxide layer of 75% Ta and 25% Mo", "family": "dipole layers between amorphous silica and largely crystalline hafnia", "design": {"dopant": "Mo", "codopant": "Ta", "share": 75}, "added_cations_1e14_per_cm2": {"Mo": 1.81, "Ta": 5.44}, "method": "Learned potentials made this structure. NEP89 quenched the two films, and PET-MAD relaxed them, and then, with every mass set to 25 u, melted the middle of the stack at 5000 K, held it at 3200 K for 4.5 ps, cooled it to 1400 K in 9 ps and then to 100 K, and relaxed it. r²SCAN at 500 eV (PAW, Γ point, dipole correction) then relaxed it for up to 12 steps, towards 0.12 eV/Å. Atoms tagged 0 stayed where the potentials put them, and those tagged 2 moved as one body. The undoped stacks' and crystalline oxides' values were calculated beforehand in the DFT code, with the same PAW files. A threshold shift is the vacuum step of a blank, which is the same stack with a layer of HfO₂, less this stack's.", "check_against_measurements": "This method missed its check: for six elements, differences between mean shifts were 0.32 V off, where 0.25 was allowed and predicting no change gives 0.44. That supports a large change's direction, and not its size. The other quantities are unchecked. No measured shift was compared for Mo.", "limits": "There is no silicon channel, gate metal or fixed charge, and the layer was put at the interface by hand. The potentials have no explicit long-range electrostatics. PET-MAD's energies favour large dipoles more than r²SCAN's do, so it probably exaggerates differences between layers. The slab's free faces can set its gap. The melt's height is fixed by an assumed volume for each oxide, which the added thickness mostly repeats.", "note": "This is one small glass. Its step scatters from glass to glass by 0.6 to 1.2 V, depending on the layer, so only the mean of many is a prediction. A state's shares are as the DFT code divides it among the atoms, and another division would give other shares.", "zero_of_the_shifts": "The blank only adds HfO₂ to HfO₂, which should shift nothing, yet its vacuum step lies 0.26 ± 0.05 V from that of the stack with no layer, for an unknown cause. So the zero of these shifts is unsure by about that much, and those from the blank were mostly more negative than the measured ones.", "threshold_shift_of_all_cells_V": {"mean": -0.332, "standard_error": 0.071, "cells": 123, "mean_from_the_stack_with_no_layer": -0.061}, "r2SCAN": {"vacuum_step_hafnia_less_silica_eV": -1.721, "slab_gap_eV": 1.365, "highest_filled_state_shares": {"Si": 0.07, "O": 0.92, "Hf": 0.0, "Ta": 0.01, "Mo": 0.0}, "lowest_empty_state_shares": {"Si": 0.01, "O": 0.4, "Hf": 0.01, "Ta": 0.04, "Mo": 0.54}, "threshold_shift_V": 0.027, "largest_force_left_eV_per_angstrom": 0.118, "dopants": {"Mo": {"effective_coordination_number": 3.94, "oxygen_bond_angstrom": 1.784, "share_of_its_oxygens_on_Si": 0.33, "share_of_its_oxygens_on_Hf": 0.44}, "Ta": {"effective_coordination_number": 5.22, "oxygen_bond_angstrom": 1.952, "share_of_its_oxygens_on_Si": 0.3, "share_of_its_oxygens_on_Hf": 0.7}}, "Si_O_Si_bridges": 41, "oxygens_on_one_Si": 14, "O_O_bonds": 0}, "structure_from_the_learned_potentials": {"cell_angstrom": [10.5, 10.5, 30.0], "elements": "Si O O O O O Si O O O O O Si Si O Si O O O Si O O O Si O Si Si Si O O Si Si O Si Si Si O O O Si Si O Si O O Si O O O O O Si O Si O O O O Si O Si O Si O O O O O O O O O O O O O O O Hf Hf O O O O O Hf Hf Hf Hf O O O O O O O Hf O Hf Hf O Hf O Hf Hf O O O O O Hf O O O O O O Hf O O O Hf O O Hf Hf O Hf O O Hf O Hf Hf O Hf O O O O O O Hf Hf O O Ta O O O Ta Mo O Ta O Ta O O O O O O O Ta O O O O O O Mo Ta O", "tags": "11011111001111111000010010000111011000100000100000101010101000101110011111122212122121211121221121222221222111211212211212111112221221221112221111111111111111111111111111111", "positions_angstrom": [[0.395, 3.86, 10.413], [3.096, 8.795, 12.02], [5.498, 1.942, 7.779], [5.229, 7.42, 11.538], [9.77, 5.325, 14.53], [6.981, 9.465, 11.828], [2.058, 6.229, 9.357], [0.42, 4.168, 17.231], [8.62, 5.064, 6.679], [3.021, 6.167, 7.985], [3.776, 2.846, 12.346], [9.744, 4.771, 11.14], [6.612, 8.042, 11.003], [8.387, 4.916, 15.231], [4.074, 0.364, 13.49], [0.41, 6.484, 14.541], [5.29, 6.675, 16.005], [2.45, 4.68, 5.776], [6.457, 4.384, 8.008], [3.416, 8.642, 6.24], [3.221, 0.674, 7.419], [8.274, 5.69, 9.215], [1.993, 8.897, 7.036], [6.089, 3.212, 6.956], [10.427, 7.315, 15.932], [8.752, 9.887, 7.301], [2.376, 6.126, 6.47], [6.188, 8.374, 7.791], [5.011, 3.895, 5.953], [3.674, 1.863, 9.894], [6.431, 6.239, 17.1], [7.274, 3.401, 12.787], [9.232, 0.253, 6.001], [8.268, 5.426, 10.805], [3.661, 7.281, 11.943], [0.744, 7.982, 7.562], [3.233, 3.182, 7.771], [9.786, 8.64, 7.473], [1.072, 7.517, 9.094], [7.53, 5.58, 7.795], [8.826, 3.444, 6.58], [0.48, 1.343, 7.619], [0.002, 1.269, 6.059], [3.533, 9.895, 5.21], [2.904, 6.457, 10.739], [3.462, 3.5, 6.172], [7.404, 2.807, 6.109], [4.726, 8.61, 7.173], [8.807, 0.345, 8.62], [3.287, 2.171, 5.265], [7.266, 4.254, 11.394], [3.953, 1.818, 8.32], [1.655, 3.375, 11.289], [2.821, 0.724, 5.812], [1.582, 10.08, 13.796], [9.991, 2.781, 5.652], [5.989, 2.605, 13.317], [9.069, 2.975, 8.122], [2.804, 10.206, 12.692], [6.768, 6.92, 7.373], [9.789, 1.638, 8.679], [0.836, 6.633, 6.632], [2.801, 2.242, 11.236], [7.237, 9.408, 7.127], [7.777, 6.92, 11.323], [10.354, 2.322, 10.035], [1.125, 4.88, 9.354], [3.229, 7.18, 5.559], [1.272, 0.677, 5.298], [0.758, 7.334, 13.31], [7.775, 6.105, 16.181], [6.359, 8.451, 9.43], [8.807, 8.641, 21.137], [9.471, 5.31, 21.075], [0.554, 1.638, 18.341], [10.037, 5.319, 24.741], [1.98, 5.324, 24.78], [7.548, 3.576, 22.972], [4.838, 10.478, 20.613], [0.832, 0.069, 24.361], [1.542, 3.899, 19.777], [10.074, 3.568, 22.784], [1.981, 8.818, 24.781], [7.118, 0.092, 14.631], [4.782, 5.33, 24.722], [10.402, 10.497, 20.766], [3.412, 8.823, 23.246], [10.215, 3.472, 20.665], [1.839, 3.669, 15.961], [3.777, 8.842, 21.184], [4.783, 1.83, 24.724], [10.295, 10.116, 15.866], [10.074, 7.07, 22.784], [4.823, 7.075, 22.764], [8.936, 1.846, 21.157], [8.912, 3.283, 19.065], [8.665, 5.326, 23.268], [5.921, 4.727, 17.455], [8.664, 1.826, 23.268], [0.832, 7.071, 24.363], [7.55, 7.078, 22.973], [6.073, 0.078, 24.356], [4.782, 8.828, 24.72], [2.375, 1.974, 19.328], [0.834, 3.57, 24.363], [2.294, 0.07, 22.963], [4.822, 3.574, 22.768], [3.078, 5.159, 17.225], [6.188, 8.7, 20.719], [6.086, 5.338, 20.688], [6.074, 3.577, 24.356], [1.013, 1.658, 20.854], [6.404, 10.42, 18.988], [7.222, 5.328, 24.785], [3.691, 1.826, 21.077], [2.296, 3.574, 22.966], [10.037, 8.826, 24.74], [6.441, 0.278, 16.836], [4.018, 3.612, 19.111], [1.984, 1.82, 24.78], [8.94, 10.432, 19.411], [6.074, 7.078, 24.353], [5.196, 1.752, 15.809], [3.387, 0.11, 19.117], [5.021, 7.079, 20.614], [7.638, 8.748, 19.295], [0.919, 8.856, 20.802], [3.413, 1.823, 23.249], [7.224, 1.83, 24.79], [7.546, 0.08, 22.974], [5.184, 3.6, 20.769], [7.222, 8.829, 24.786], [3.412, 5.325, 23.248], [3.183, 8.952, 17.78], [2.294, 7.073, 22.961], [8.664, 8.829, 23.267], [3.519, 5.433, 20.972], [1.165, 6.41, 19.391], [6.234, 1.897, 20.764], [4.821, 0.076, 22.767], [10.042, 1.82, 24.737], [10.072, 0.066, 22.781], [10.272, 7.228, 20.647], [7.711, 1.576, 19.423], [6.539, 7.14, 18.452], [7.491, 4.51, 13.935], [9.711, 2.67, 17.337], [2.411, 0.034, 16.407], [1.732, 5.481, 14.988], [2.865, 7.779, 16.074], [2.66, 5.432, 19.152], [7.804, 0.194, 13.022], [2.906, 2.51, 17.289], [4.75, 3.26, 17.179], [9.363, 7.641, 18.796], [4.295, 2.211, 14.072], [8.502, 3.609, 16.136], [3.731, 7.209, 18.951], [8.032, 9.198, 17.178], [0.276, 2.152, 15.66], [5.948, 2.121, 18.074], [2.225, 0.776, 11.636], [9.335, 10.07, 13.164], [9.939, 8.571, 17.17], [4.908, 9.556, 16.992], [2.361, 2.104, 14.586], [1.071, 9.006, 17.939], [3.714, 6.618, 13.448], [8.249, 1.353, 17.374], [4.042, 3.971, 15.259], [1.213, 0.525, 15.297], [3.575, 6.295, 15.324], [8.205, 2.001, 12.584]]}, "structure_after_r2SCAN": {"cell_angstrom": [10.5, 10.5, 30.0], "elements": "Si O O O O O Si O O O O O Si Si O Si O O O Si O O O Si O Si Si Si O O Si Si O Si Si Si O O O Si Si O Si O O Si O O O O O Si O Si O O O O Si O Si O Si O O O O O O O O O O O O O O O Hf Hf O O O O O Hf Hf Hf Hf O O O O O O O Hf O Hf Hf O Hf O Hf Hf O O O O O Hf O O O O O O Hf O O O Hf O O Hf Hf O Hf O O Hf O Hf Hf O Hf O O O O O O Hf Hf O O Ta O O O Ta Mo O Ta O Ta O O O O O O O Ta O O O O O O Mo Ta O", "tags": "11011111001111111000010010000111011000100000100000101010101000101110011111122212122121211121221121222221222111211212211212111112221221221112221111111111111111111111111111111", "positions_angstrom": [[0.438, 3.794, 10.412], [3.105, 8.574, 11.718], [5.498, 1.942, 7.779], [5.275, 7.263, 11.447], [9.901, 4.821, 14.25], [7.061, 9.321, 11.753], [2.032, 6.148, 9.318], [0.595, 3.65, 16.986], [8.62, 5.064, 6.679], [3.021, 6.167, 7.985], [3.837, 2.726, 12.341], [9.787, 4.698, 11.13], [6.653, 7.905, 10.957], [8.548, 4.417, 15.016], [4.246, 0.016, 13.146], [0.586, 5.948, 14.258], [5.476, 6.148, 15.766], [2.45, 4.68, 5.776], [6.457, 4.384, 8.008], [3.416, 8.642, 6.24], [3.221, 0.674, 7.419], [8.312, 5.651, 9.193], [1.993, 8.897, 7.036], [6.089, 3.212, 6.956], [10.635, 6.788, 15.654], [8.752, 9.887, 7.301], [2.376, 6.126, 6.47], [6.188, 8.374, 7.791], [5.011, 3.895, 5.953], [3.72, 1.832, 9.891], [6.61, 5.715, 16.86], [7.405, 3.038, 12.553], [9.232, 0.253, 6.001], [8.306, 5.297, 10.765], [3.702, 7.07, 11.805], [0.744, 7.982, 7.562], [3.233, 3.182, 7.771], [9.786, 8.64, 7.473], [1.066, 7.46, 9.086], [7.53, 5.58, 7.795], [8.826, 3.444, 6.58], [0.48, 1.343, 7.619], [0.002, 1.269, 6.059], [3.533, 9.895, 5.21], [2.956, 6.219, 10.645], [3.462, 3.5, 6.172], [7.404, 2.807, 6.109], [4.726, 8.61, 7.173], [8.807, 0.345, 8.62], [3.287, 2.171, 5.265], [7.35, 4.034, 11.256], [3.953, 1.818, 8.32], [1.698, 3.293, 11.288], [2.821, 0.724, 5.812], [1.75, 9.676, 13.596], [9.991, 2.781, 5.652], [6.182, 2.025, 12.88], [9.069, 2.975, 8.122], [2.878, 9.965, 12.442], [6.768, 6.92, 7.373], [9.789, 1.638, 8.679], [0.836, 6.633, 6.632], [2.836, 2.155, 11.229], [7.237, 9.408, 7.127], [7.786, 6.765, 11.324], [10.37, 2.276, 10.037], [1.116, 4.79, 9.306], [3.229, 7.18, 5.559], [1.272, 0.677, 5.298], [0.943, 6.799, 13.034], [7.984, 5.612, 15.985], [6.387, 8.405, 9.419], [8.99, 8.059, 20.879], [9.661, 4.695, 20.833], [0.798, 1.092, 17.969], [10.223, 4.712, 24.491], [2.166, 4.718, 24.53], [7.734, 2.97, 22.722], [5.037, 9.894, 20.37], [1.018, -0.538, 24.111], [1.745, 3.3, 19.548], [10.261, 2.961, 22.533], [2.167, 8.211, 24.53], [7.384, -0.207, 14.5], [4.968, 4.724, 24.472], [10.589, 9.851, 20.526], [3.599, 8.216, 22.995], [10.426, 2.866, 20.427], [2.026, 3.17, 15.743], [3.968, 8.259, 20.924], [4.969, 1.223, 24.473], [10.479, 9.598, 15.686], [10.26, 6.464, 22.534], [5.009, 6.468, 22.513], [9.139, 1.239, 20.917], [9.155, 2.683, 18.83], [8.851, 4.719, 23.018], [6.14, 4.195, 17.222], [8.851, 1.22, 23.018], [1.019, 6.464, 24.112], [7.736, 6.471, 22.722], [6.259, -0.528, 24.105], [4.968, 8.221, 24.469], [2.585, 1.399, 19.049], [1.02, 2.963, 24.112], [2.48, -0.536, 22.712], [5.008, 2.967, 22.517], [3.242, 4.629, 16.993], [6.372, 8.118, 20.461], [6.279, 4.755, 20.455], [6.261, 2.97, 24.105], [1.195, 1.015, 20.514], [6.614, 9.867, 18.769], [7.408, 4.721, 24.535], [3.885, 1.25, 20.822], [2.483, 2.967, 22.715], [10.224, 8.22, 24.49], [6.634, -0.247, 16.603], [4.222, 3.084, 18.87], [2.17, 1.213, 24.53], [9.169, 9.846, 19.128], [6.261, 6.471, 24.102], [5.426, 1.3, 15.554], [3.6, -0.452, 18.875], [5.212, 6.497, 20.363], [7.824, 8.177, 19.034], [1.1, 8.211, 20.582], [3.6, 1.216, 22.998], [7.411, 1.223, 24.54], [7.732, -0.527, 22.723], [5.382, 3.019, 20.528], [7.408, 8.223, 24.536], [3.599, 4.719, 22.998], [3.371, 8.409, 17.552], [2.48, 6.466, 22.71], [8.85, 8.222, 23.016], [3.706, 4.85, 20.738], [1.333, 5.805, 19.152], [6.451, 1.339, 20.526], [5.007, -0.53, 22.516], [10.228, 1.213, 24.486], [10.259, -0.54, 22.531], [10.431, 6.611, 20.38], [7.934, 0.994, 19.189], [6.691, 6.597, 18.221], [7.513, 4.037, 13.814], [9.906, 2.12, 17.066], [2.597, -0.515, 16.226], [1.915, 4.954, 14.72], [3.027, 7.241, 15.887], [2.849, 4.862, 18.918], [8.0, -0.001, 12.871], [3.123, 2.0, 17.048], [4.964, 2.739, 16.953], [9.534, 7.049, 18.536], [4.512, 1.788, 13.853], [8.696, 3.096, 15.898], [3.908, 6.627, 18.716], [8.198, 8.643, 16.929], [0.445, 1.672, 15.355], [6.135, 1.565, 17.848], [2.258, 0.66, 11.553], [9.512, 9.811, 12.913], [10.121, 8.011, 16.915], [5.102, 9.028, 16.759], [2.622, 1.568, 14.458], [1.247, 8.423, 17.716], [3.817, 6.356, 13.278], [8.44, 0.813, 17.137], [4.275, 3.51, 15.049], [1.392, 0.034, 15.14], [3.747, 5.8, 15.085], [8.51, 1.784, 12.408]]}, "run_times": ["melt and quench of 2 cells with the learned potential PET-MAD, 64 runs (173 atoms): 2,261 to 5,002 s each on 4 vCPUs (AMD EPYC, Intel Xeon).", "r²SCAN relaxation, 128 runs (173 atoms): 143 to 1,154 s each on 16 vCPUs (AMD EPYC, Intel Xeon).", "HSE06 single point, 4 runs (173 atoms): 465 to 1,065 s each on 16 vCPUs (AMD EPYC, Intel Xeon)."]}